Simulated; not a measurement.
{"formula": "Na2BeB2O5", "space_group": "C2/c", "property": "point defect", "of": {"defect": "Na vacancy"}, "method": {"name": "r²SCAN supercell at one k-point, searched from several starting structures in PBEsol, corrected for its size, and set against HSE06's band edges", "program": "VASP 6.6.1, with our DFT code for the band edges and the permittivity, and pydefect 0.10.1 for the correction", "known_error": "This sort of defect wasn't checked systematically, but donors' levels deeper than 0.1 eV were 0.4 eV from measured ones on average, and anion vacancies' 0.6 eV, and localised holes were up to 0.8 eV too deep; formation energies were 0.5 eV off for Schottky and Frenkel pairs, nearly all in halides, and a like calculation of neutral oxygen vacancies was 0.8 eV off."}, "notes": ["Charges from +1 to −1 were calculated, in a supercell of 80 atoms whose images lie 9.7 Å apart. There, at one mean-value k-point, away from Γ, VASP relaxed six defect structures with PBEsol, and then, with r²SCAN, the best at each charge that the defect held. A relaxation stops, often at its first step in the second functional, once it is predicted to gain under 4 meV more in the first or 8 meV in the second, and that gain is counted. One that runs out of steps may have up to 50 meV left. The size correction (after Kumagai and Oba) uses a static permittivity of 4.6 to 6.1 by axis.", "The remaining notes are on the crystal's structure and ground state.", "The gap in r²SCAN is typically 20 to 30% too narrow, by our tests."], "caution": "Some of these results are doubtful; see the notes after them.", "structure": {"cell": {"a": 5.782, "b": 8.143, "c": 8.868, "beta": 100.28}, "sites": [["Na", "8f", 0.0148, 0.1948, 0.0749], ["Be", "4e", 0, 0.7904, 0.25], ["B", "8f", 0.1652, 0.4928, 0.6768], ["O", "4e", 0, 0.4267, 0.25], ["O", "8f", 0.1559, 0.3277, 0.6588], ["O", "8f", 0.1697, 0.0888, 0.8722]], "relaxed_in": "r²SCAN", "starting_structure": "a measured one from the Crystallography Open Database"}, "values": {"host_band_gap_eV": 6.76, "stable_charges": [0, -1], "further_charges_may_be_stable": true, "transition_levels": [{"charges": "0/-1", "above_valence_band_eV": 2.07, "below_conduction_band_eV": 4.69, "kind": "hole localised at the defect"}], "formation_energy_with_fermi_level_at_valence_band_top_eV": {"0": 1.8, "-1": 3.87}, "formation_energy_with_fermi_level_in_mid_gap_eV": 0.49, "growth_for_these_energies": {"favours_the_defect": "most", "chemical_potentials_from_elements_at_0_K_eV": {"Na": -2.61}, "in_equilibrium_with": ["O₂ gas at 1000 K and 1 bar", "solid BeO from the Materials Project", "solid Na₃B₇O₁₂ from the Materials Project"]}, "opposite_growth": {"chemical_potentials_from_elements_at_0_K_eV": {"Na": -0.27}, "in_equilibrium_with": ["solid BeO from the Materials Project", "solid B₆O from the Materials Project", "solid Na₄B₂O₅ from the Materials Project"], "adds_to_formation_energy_eV": 2.35}, "unpaired_electrons": {"0": 1, "-1": 0}, "capture_of_a_carrier": {"charge_before": 0, "captures": "electron", "zero_phonon_line_eV": 4.69, "relaxation_energy_eV": 1.65, "mean_phonon_energy_meV": 98, "huang_rhys_factor": 16.9, "classical_barrier_to_nonradiative_capture_eV": 1.39, "emission_peak_if_radiative_eV": 3.04, "emission_width_at_300_K_eV": 0.97}}, "ground_state": {"method": "r²SCAN", "program": "our DFT code", "energy_above_hull_meV_per_atom": 0, "magnetic_order": "none"}, "notes_on_the_results": {"notes": ["Aligned by the mean electrostatic potential, HSE06's valence-band top lies 0.84 eV below r²SCAN's, and its conduction-band bottom 0.29 eV above r²SCAN's, whose gap is 5.63 eV with the supercell's settings. Unless it is said below, a deep level stays put while those edges move, so its depth changes by that edge's shift.", "At the level (0/−1) the hole is localised on a single O (one with 1 B, 1 Be and 2 Na neighbours). Its energy is taken from the orbital that it empties, in the distorted cell with that orbital filled, since r²SCAN would spread it out, and moves with the valence-band top from r²SCAN to HSE06. It isn't known whether the defect can turn positive, since no starting structure put a second hole into the first one's distortion.", "At a charge of −1, its 7 nearest O (at first 2.31 to 2.76 Å away) move about 0.1 Å outwards, and its 2 nearest B (at first 2.80 Å away) move about 0.05 Å outwards. At a charge of 0 the defect has the localised hole. 67% of its orbital is on one O, with 20% on another O nearby. The first O's bond to B, of 1.35 Å, lengthens by 0.04 Å, its bond to Be, of 1.61 Å, lengthens by 0.11 Å, and its 2 bonds to Na, of 2.29 to 2.60 Å, lengthen by between 0.14 and 0.30 Å.", "At a charge of 0 the defect can capture an electron from the conduction-band bottom, which frees 4.69 eV. The atoms then move, by 2.3 amu^½ Å in mass-weighted distance, and give 1.65 eV to phonons, so the emission peaks at 3.04 eV. Of that relaxation, 0.46 eV is the correction for the cell's size, mostly for the ions' polarisation beyond it. The motion and its forces are only those within the cell. By the forces that set off that motion, the phonons' mean energy is 98 meV, and so the Huang–Rhys factor is 17. That makes the band 0.95 eV wide at half its height in the cold, and 0.97 eV at 300 K. The two states' parabolas cross 1.4 eV up, which is the classical barrier to capture without light. Any error in HSE06's gap passes into these energies. Stiff modes rule the phonons' mean energy, so the Huang–Rhys factor is a lower bound. The electron is taken from its band's edge, though by this method it first traps itself in this crystal, by 0.39 eV, which would lower the zero-phonon line by as much. In our tests in GaN, this method's emission peaks were 0.15 to 0.9 eV too low.", "By this method a hole also traps itself in the perfect crystal, by 1.08 eV, so no more than the rest of its depth binds it to the defect.", "O₂ is taken as no richer than at 1000 K and 1 bar, and all else is at 0 K. With the Fermi level less than 2.89 eV below the conduction-band bottom its energy is below zero, so it would form until it had pushed the Fermi level back.", "HSE06 often makes so wide a gap too narrow, by a few tenths of an eV or, in the widest, by over 2 eV, so levels may lie further from one edge or both than is given, and one just inside the true gap may be missed. The edges' error also passes into the formation energies of charged states, and of those with a shallow or localised carrier."]}, "run_times": {"this_property": ["Our DFT code, r²SCAN single point (20 atoms, 42 k-points): 16 s on 4 vCPUs (Intel Xeon).", "Our DFT code, HSE06 single point with band energies (20 atoms, 30 k-points, bands at 2 k-points): 78 s on 16 vCPUs (Intel Xeon).", "Our DFT code, r²SCAN single point with band energies (20 atoms, 108 k-points, bands at 4 k-points): 22 s on 4 vCPUs (Intel Xeon).", "Our DFT code, r²SCAN DFPT Γ-point phonons, permittivity and Born charges with their ground state (20 atoms, 42 k-points, further k-points of its own for the field's response): 41 s on 16 vCPUs (Intel Xeon).", "pydefect, finite-size charge corrections, 16 runs: 1 to 3 s each on 4 vCPUs (AMD EPYC), summing to 31 s.", "Its runs, timed or not, include those on the perfect crystal, and any on an element, but not those behind its hull of competing phases."]}}